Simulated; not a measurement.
{"formula": "Y3Sc2Sb3", "space_group": "P6_3/mcm", "property": "Bader charges", "method": {"name": "r²SCAN+rVV10, with Bader's analysis of an all-electron density by linearised augmented plane waves (LAPW), on the structure that was relaxed by PAW", "program": "The DFT code, after a first analysis in the DFT code", "known_error": "LAPW is used since a first analysis by PAW showed a very flat density between the atoms. There a small change of the density can create, remove or multiply the electrons outside the atoms, and the DFT code warns that even a small error or strain can change an atom's charge by over 1 e. We give no figure for LAPW's own error, and these values are for one functional, one volume and one k-mesh, and for its default basis. A larger basis can still change or remove a faint maximum."}, "notes": ["A Bader charge is not an oxidation state: in a salt it's usually smaller, and in an alloy it also counts how the atoms share the space.", "Our own script averages the atoms' charges, and gives any maximum of the density on a bond between two like atoms of a non-metal or metalloid to those atoms.", "Electrons between the atoms, as in an electride, count as an atom's unless the density has a maximum there.", "The values leave out spin–orbit coupling.", "The remaining notes are on the crystal's structure and ground state.", "r²SCAN+rVV10 can give a metal moments that are too large, or that the real one lacks, and can choose the wrong order."], "structure": {"cell": {"a": 8.768, "c": 6.088}, "sites": [["Y", "6g", 0.2476, 0, 0.25], ["Sc", "4d", "1/3", "2/3", 0], ["Sb", "6g", 0.6065, 0, 0.25]], "relaxed_in": "r²SCAN+rVV10", "starting_structure": "a calculated one from the Alexandria database"}, "values": {"mean_charges_e": {"Y": 1.33, "Sc": 1.25, "Sb": -2.08}, "mean_basin_volumes_Å3": {"Y": 19.5, "Sc": 13.7, "Sb": 37.9}, "electrons_outside_the_atoms_per_formula_unit": 0.26}, "ground_state": {"method": "r²SCAN+rVV10", "program": "dft", "energy_above_hull_meV_per_atom": 33, "magnetic_order": "ferromagnetic"}, "notes_on_the_results": {"notes": ["The density has maxima away from the nuclei, whose 0.26 electrons per formula unit belong to no atom.", "Those maxima are faint: on the way to a nearby nucleus the density falls by at most 0.51%. The charges of a formula unit's atoms add up to the electrons outside the atoms, and so depend on them too.", "No other run in this record confirms LAPW's figures.", "The LAPW run was spin-polarised, and its cell of 16 atoms ended with an absolute magnetisation of 3.62 μB, for the first analysis's 3.54."]}, "run_times": {"this_property": ["r²SCAN+rVV10 single point with Bader charges (16 atoms, 288 k-points, spin-polarised): 59 s on 16 vCPUs (AMD EPYC).", "r²SCAN+rVV10 all-electron LAPW single point with Bader charges (16 atoms, 288 k-points, spin-polarised): 9.5 min on 4 vCPUs (Intel Xeon).", "Together these used 54 vCPU-minutes."]}}